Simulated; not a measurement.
{"formula": "AgAl3", "space_group": "P2/c", "property": "Bader charges", "method": {"name": "r²SCAN, with Bader's analysis of the density", "program": "our DFT code", "known_error": "In our tests on over 100 crystals, our DFT code's and VASP's mean charges of an element differed by 0.01 e in the median, and by about 0.3 e at most, in perchlorates, where our DFT code's match a calculation with all the electrons."}, "notes": ["Sites are numbered by element in the order of the structure's list, and are given only where an element's atoms differ by 0.05 e or more.", "A Bader charge is not an oxidation state: in a salt it's usually smaller, and in an alloy it also counts how the atoms share the space.", "Our own script averages the atoms' charges, and gives any maximum of the density on a bond between two like atoms of a non-metal or metalloid to those atoms.", "Electrons between the atoms, as in an electride, count as an atom's unless the density has a maximum there."], "values": {"mean_charges_e": {"Ag": -0.92, "Al": 0.31}, "charges_of_unlike_sites_e": {"Al1": 0.33, "Al2": 0.24, "Al3": 0.36}, "mean_basin_volumes_Å3": {"Ag": 20.8, "Al": 14.9}}, "structure": {"cell": {"a": 4.918, "b": 5.76, "c": 4.911, "beta": 109.87}, "sites": [["Ag", "2e", 0, 0.1359, 0.25], ["Al", "2e", 0, 0.6286, 0.25], ["Al", "2f", 0.5, 0.3776, 0.25], ["Al", "2f", 0.5, 0.8744, 0.25]], "relaxed_in": "r²SCAN", "starting_structure": "a calculated one from the Alexandria database"}, "ground_state": {"method": "r²SCAN", "program": "our DFT code", "energy_above_hull_meV_per_atom": 50, "magnetic_order": "none"}, "notes_on_the_results": {"notes": ["The remaining notes are on the crystal's structure and ground state.", "Another structure of this formula, one from Alexandria in space group Pmmn, lies 44 meV per atom below the crystal."]}, "run_times": {"this_property": ["Our DFT code, r²SCAN single point with Bader charges (8 atoms, 700 k-points): 6 s on 16 vCPUs (Intel Xeon)."]}}